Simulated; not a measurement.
{"formula": "TlPuSiS4", "space_group": "P-1", "property": "electric field gradients and quadrupole couplings", "method": {"name": "r²SCAN+rVV10", "program": "dft", "known_error": "In our tests on 74 crystals, none a known magnet or with a U, 83 quadrupole couplings lay typically 10% from the measured ones, but small ones can be far off, and in four salts with nearly degenerate d orbitals Fe's Mössbauer splittings were mostly 1.6 to 3 times too large."}, "notes": ["The gradients are for atoms at rest. Vzz is the tensor's principal value of largest size. A coupling is the size of eQVzz/h, for the isotope's tabulated quadrupole moment Q (Stone, IAEA, INDC(NDS)-0833, 2021). A site's number counts its element's sites in the structure's order.", "Spin–orbit coupling is left out, which can move the gradients at and beside Tl and Pu. In our tests it moved some heavy elements' by next to nothing, and Bi's in Bi₂Se₃ by over half.", "We haven't compared a gradient at Tl with measurement, so the known error doesn't cover it.", "The gradients are those of the magnetic state, whose order, uneven filling of the orbitals or slight distortion can give a site a gradient or an asymmetry that the structure's symmetry forbids. Where it makes a site's atoms differ, the largest is given. An NQR line leaves out the hyperfine field of that order, which would split it.", "The remaining notes are on the crystal's structure and ground state.", "A partly filled 5f shell has several states in r²SCAN, and a calculation can end in one that is up to 0.1 eV per atom above the lowest, with another gap and another ranking of the magnetic orders. An order of the 5f electrons can distort a crystal far more here than it really does: in our tests it strained a cubic one by 3.5%.", "r²SCAN puts the filled 5f levels of plutonium too high and the empty ones too low, so the real gap may be much wider than r²SCAN's.", "With spin–orbit coupling a gap in r²SCAN+rVV10 is usually too narrow, so it needn't be nearer the real one than the gap without.", "r²SCAN+rVV10 can choose the wrong magnetic order, or give one to a crystal that really has none."], "caution": "The crystal's structure or ground state is in some doubt; see the notes after the results.", "values": {"sites": {"Tl": {"Vzz_1e21_V_per_m2": 5.66, "asymmetry": 0.41}, "Pu": {"Vzz_1e21_V_per_m2": null}, "Si": {"Vzz_1e21_V_per_m2": -1.26, "asymmetry": 0.51}, "S1": {"Vzz_1e21_V_per_m2": 9.75, "asymmetry": 0.08, "Vzz_axis": "towards a neighbouring Si", "isotope": "33S", "quadrupole_coupling_size_MHz": 16.4, "highest_NQR_line_MHz": 8.19}, "S2": {"Vzz_1e21_V_per_m2": 9.13, "asymmetry": 0.22, "Vzz_axis": "towards a neighbouring Si", "isotope": "33S", "quadrupole_coupling_size_MHz": 15.3, "highest_NQR_line_MHz": 7.72}, "S3": {"Vzz_1e21_V_per_m2": 7.12, "asymmetry": 0.06, "Vzz_axis": "towards a neighbouring Si", "isotope": "33S", "quadrupole_coupling_size_MHz": 11.9, "highest_NQR_line_MHz": 5.98}, "S4": {"Vzz_1e21_V_per_m2": 8.14, "asymmetry": 0.14, "Vzz_axis": "towards a neighbouring Si", "isotope": "33S", "quadrupole_coupling_size_MHz": 13.7, "highest_NQR_line_MHz": 6.85}}}, "structure": {"cell": {"a": 6.473, "b": 6.574, "c": 8.565, "alpha": 89.39, "beta": 71.95, "gamma": 84.98}, "sites": [["Tl", "2i", 0.2355, 0.2483, 0.0652], ["Pu", "2i", 0.2647, 0.2872, 0.5524], ["Si", "2i", 0.2853, 0.7506, 0.3153], ["S", "2i", 0.0857, 0.7696, 0.1629], ["S", "2i", 0.0954, 0.7287, 0.5673], ["S", "2i", 0.4854, 0.5108, 0.7345], ["S", "2i", 0.4871, 0.9942, 0.2898]], "relaxed_in": "r²SCAN+rVV10", "starting_structure": "a calculated one from the Alexandria database"}, "ground_state": {"method": "r²SCAN+rVV10", "program": "dft", "energy_above_hull_meV_per_atom": 0, "magnetic_order": "ferromagnetic", "kind_of_order_is_decided_in_this_method": false}, "notes_on_the_results": {"notes": ["In 10²¹ V/m², Vzz comes out as +19.8 (asymmetry 0.71) at Pu. That isn't given as a value, since the f shell may be partly filled, and this calculation can't be relied on for which of its orbitals are filled.", "By Löwdin's projections, S1's p orbital along the axis of Vzz holds 1.35 electrons, and the two across it 1.64 each on average; S2's p orbital along the axis of Vzz holds 1.36 electrons, and the two across it 1.63 each on average; S4's p orbital along the axis of Vzz holds 1.36 electrons, and the two across it 1.61 each on average. These counts move charge from anions to cations, so they compare only between sites with like neighbours, and to about 0.03 electron. In our tests such counts followed large changes of a gradient, but not always those of about 10%.", "The remaining notes are on the crystal's structure and ground state.", "The crystal's relaxation began in space group P2_1/m with 14 atoms in the primitive cell, and didn't keep that symmetry.", "The ground state's moments on plutonium are the spins alone, without the orbital moments that spin–orbit coupling brings. The real moments on plutonium, and their order, may be quite different, or they may vanish.", "The magnetic order is undecided, since an order that lay near or below parallel spins in rougher runs has no final run on this structure."]}, "run_times": {"this_property": ["r²SCAN+rVV10 single point with electric field gradients (28 atoms, 72 k-points, spin-polarised): 3.9 min on 16 vCPUs (AMD EPYC).", "r²SCAN+rVV10 single point (28 atoms, 72 k-points, spin-polarised): 3.5 min on 16 vCPUs (AMD EPYC).", "Together these used 2.0 vCPU-hours."]}}